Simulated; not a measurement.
{"formula": "Co4Ga", "space_group": "I4/m", "property": "magnetocrystalline anisotropy and orbital moments", "method": {"name": "r²SCAN with spin–orbit coupling, in the projected form, by second variation, summed by tetrahedra, without the spins' canting", "program": "dft", "known_error": "On 20 ferromagnetic metals in our tests, given their measured structures and orders, it had the measured easy direction for 16 and the anisotropy constant within a factor of two for 10, but another order can reverse its sign. r²SCAN has no unique form for spins that can tilt. On 60 random magnets with small cells, in the DFT code but with smearing, older PAW data and coarser k-meshes, the spin–orbit part in its multicollinear form, which we trust less, differed from the projected form's by a median of 21%, and had the other sign for 6."}, "notes": ["The anisotropy field is 2K/M, the magnetic hardness is √(K/μ₀M²), and the bound on the energy product is for a coercivity as large as that field.", "The anisotropy is for 0 K, and includes the dipolar energy. We haven't tested the orbital moments against measurements.", "The remaining notes are on the crystal's structure and ground state.", "r²SCAN puts the magnetic metals Cr, Fe and Co too low in energy beside many of their compounds, so one that has been made can seem unstable, most of all where that element is among its competing phases.", "r²SCAN can give a metal moments that are too large, or that the real one lacks, and can choose the wrong order."], "values": {"anisotropy_constant_MJ_per_m3": 0.27, "anisotropy_energy_meV_per_magnetic_atom": 0.024, "easy_axis": "c", "direction_is_clear_of_the_k_point_error": true, "anisotropy_field_T": 0.5, "magnetic_hardness_parameter": 0.43, "bound_on_the_energy_product_kJ_per_m3": 344, "spin_magnetisation_T": 1.36, "orbital_moments_μB": {"spins along c": {"Co": 0.07}, "spins along a": {"Co": 0.069}}}, "structure": {"cell": {"a": 5.612, "c": 3.616}, "sites": [["Co", "8h", 0.1959, 0.4032, 0], ["Ga", "2a", 0, 0, 0]], "relaxed_in": "r²SCAN", "starting_structure": "a guess, made by putting other elements into a known structure and scaling its cell"}, "ground_state": {"method": "r²SCAN", "program": "dft", "energy_above_hull_meV_per_atom": 44, "magnetic_order": "ferromagnetic"}, "notes_on_the_results": {"notes": ["Spin–orbit coupling is added to the collinear state by second variation. In r²SCAN the spin moments within atomic spheres are Co 1.76, Ga −0.04 μB.", "The easy axis is c. Spins at right angles to it, along a, cost 0.0242 meV per magnetic atom more, so K = 0.273 MJ/m³, to within about 0.018 from the k-points and how they are summed.", "In meV per magnetic atom, the energy along a less that along c is made of +0.0241 from spin–orbit coupling in second variation with smearing, −0.0013 from removing the smearing and +0.0014 from the dipolar fields between the atoms (without a sample's shape). Half the change in each element's spin–orbit energy is Co +0.0200, Ga +0.0044. That splits what two elements cause together equally between them, and would add up to the first part if second order were exact.", "Orbital moments are means over a site's atoms, projected on orthogonalised (Löwdin) atomic orbitals, in second variation, and positive where parallel to the atom's spin.", "The dipolar part is summed over the spin density of the run without spin–orbit coupling. It leaves out each atom's field on itself, taking an atom to be all the points that lie nearest to it.", "In its projected form, r²SCAN sees the spin density only along the direction that is being tested, so a tilt of the spins away from that direction has no exchange field. Symmetry lets the spins cant when they lie along some of these directions. The projected form leaves out the energy of that canting, which can exceed the whole anisotropy, and reverse its sign.", "The finest k-mesh has 8,000 points. The directions' energies are summed on it by tetrahedra, which have no smearing but converge more slowly with the k-mesh. The density, the spin and orbital moments and the elements' shares have a Gaussian smearing of 0.1 eV. The PAW data and the cutoff, of 561 eV, are the defaults of the DFT code."]}, "run_times": {"this_property": ["r²SCAN single point (5 atoms, 10×10×10 k-mesh, spin-polarised): 25 s on 4 vCPUs (Intel Xeon).", "NumPy and SciPy, dipolar sum over the spin density: 2 s on 4 vCPUs (Intel Xeon).", "r²SCAN single point with force-theorem magnetic anisotropy, continued from the converged state (5 atoms, 10×10×10 k-mesh, 20×20×20 k-mesh for the non-self-consistent bands, spin-polarised): 2.8 min on 4 vCPUs (Intel Xeon).", "Together these used 13 vCPU-minutes."]}}